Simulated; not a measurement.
{"formula": "Ba4MnTa3O12", "space_group": "Im-3m", "property": "magnetocrystalline anisotropy and orbital moments", "method": {"name": "r²SCAN with spin–orbit coupling, by second variation with a local stand-in for r²SCAN's exchange–correlation kernel in the spins' response", "program": "dft", "known_error": "On 20 ferromagnetic metals in our tests, given their measured structures and orders, it had the measured easy direction for 15 and the anisotropy constant within a factor of two for 10, but another order can reverse its sign."}, "notes": ["The finest k-mesh has 216 points, with 155 empty bands and a smearing of 0.1 eV.", "By its cubic symmetry the crystal has no anisotropy of second order.", "The remaining notes are on the crystal's structure and ground state.", "r²SCAN+U can choose the wrong magnetic order, or give one to a crystal that really has none."], "caution": "The crystal's structure or ground state is in some doubt; see the notes after the results.", "structure": {"cell": {"a": 8.232}, "sites": [["Ba", "8c", 0.25, 0.25, 0.25], ["Mn", "2a", 0, 0, 0], ["Ta", "6b", 0, 0.5, 0.5], ["O", "12d", 0.25, 0, 0.5], ["O", "12e", 0.2637, 0, 0]], "relaxed_in": "r²SCAN+U (U = 1.7 eV on Mn)", "starting_structure": "a calculated one from the Alexandria database"}, "values": {"anisotropy_constant_MJ_per_m3": null}, "ground_state": {"method": "r²SCAN+U", "program": "dft", "energy_above_hull_meV_per_atom": 42, "magnetic_order": "ferromagnetic"}, "notes_on_the_results": {"notes": ["None of the figures below is given as a value, since it is an oxide or a halide that comes out as a metal, which is often false and then spoils the anisotropy.", "Spin–orbit coupling is added to the collinear state by second variation. In r²SCAN the spin moments within atomic spheres are Mn 4.14, Ta −0.10 μB. This calculation leaves out the U, so its moments and gap differ from the ground state's. The net spin moment gives μ₀M = 0.17 T.", "Orbital moments within atomic spheres, in second variation, with the spins along a, and positive where parallel to the atom's spin: Mn 0.011; Ta −0.054 μB.", "The remaining notes are on the crystal's structure and ground state.", "The lowest calculated mixture of competing phases rests on the fitted energy of Mn, with which that metal's compounds are usually off by 0.1 eV for each of its atoms, and seldom by over 0.3. Alloys and other metal-rich compounds of Mn are left out in r²SCAN+U, and one of them might lower the mixture.", "The Mn ions lie on a symmetry axis and, by a rough count from the net moment, may have their d level partly filled. Uniform strains that split it led to no clearly lower state, but no run started from a Jahn–Teller distortion that alternates from ion to ion. So r²SCAN+U could have missed a gap that needs such a distortion, or an order of the orbitals or charges.", "The ground state's Fermi level lies about 0.5 eV above a gap of about 1.1 eV, with 1 electron between them for every 20 atoms.", "The crystal comes out as a metal with its U, which suits insulators: a U favours moments, and an order of charges or orbitals that would open a gap can be missed."]}, "run_times": {"this_property": ["r²SCAN single point with force-theorem magnetic anisotropy (20 atoms, 6×6×6 k-mesh, spin-polarised): 29 s on 16 vCPUs (Intel Xeon)."]}}